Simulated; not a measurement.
{"formula": "SrFeTeO6", "space_group": "P-31c", "property": "band gap", "method": {"name": "HSE06, without phonons or spin–orbit coupling", "program": "dft", "known_error": "In our tests on 44 magnetic insulators of 3d metals, HSE06 missed the measured gap, mostly an edge of absorption, by 0.7 eV on average, and was usually too wide."}, "notes": ["The least direct gap is taken within one spin.", "HSE06 can hold up moments and open a false gap in a compound that is really a metal, as many with one d electron or a mixed valence are.", "HSE06 with spin–orbit coupling isn't set up here for magnets.", "Spin–orbit coupling, which is left out, may change this gap.", "The remaining notes are on the crystal's structure and ground state.", "r²SCAN+U can choose the wrong magnetic order, or give one to a crystal that really has none."], "caution": "The crystal's structure or ground state is in some doubt; see the notes after the results.", "structure": {"cell": {"a": 5.146, "c": 10.799}, "sites": [["Sr", "2b", 0, 0, 0], ["Fe", "2c", "1/3", "2/3", 0.25], ["Te", "2d", "2/3", "1/3", 0.25], ["O", "12i", -0.0034, 0.379, 0.1495]], "relaxed_in": "r²SCAN+U (U = 2.5 eV on Fe)", "starting_structure": "a calculated one from the Alexandria database"}, "values": {"band_gap_eV": 1.5, "gap_type": "indirect", "valence_top_at": "Γ", "conduction_bottom_at": "M", "least_direct_gap_eV": 1.62, "least_direct_gap_at": "M", "band_gap_with_spin_orbit_eV": null, "sizes_of_the_largest_moments_within_atomic_spheres_μB": {"Fe": 3.38, "O": 0.11}}, "ground_state": {"method": "r²SCAN+U", "program": "dft", "energy_above_hull_meV_per_atom": 18, "band_gap_eV": 0.36, "band_gap_with_spin_orbit_eV": 0.36, "magnetic_order": "ferromagnetic", "kind_of_order_is_decided_in_this_method": false}, "notes_on_the_results": {"notes": ["Both edges belong to the majority spin.", "The remaining notes are on the crystal's structure and ground state.", "The magnetic order is undecided, since the lowest states are too close to rank with confidence.", "The gap depends on the order: in r²SCAN+U and on the same k-points, another state, with opposed spins and no net moment, has a gap that is 0.17 eV wider.", "A distortion to a lower symmetry strains the crystal by up to 2.6% and shifts atoms by up to 0.09 Å, which is averaged out in the structure that is given."]}, "run_times": {"this_property": ["HSE06 single point with band energies (18 atoms, 30 k-points, bands at 4 k-points, spin-polarised): 42 s on 16 vCPUs (AMD EPYC)."]}}